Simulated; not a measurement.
{"material": "Pnma Co₂Si(101) on P6₃/mmc C(0001)", "family": "joints between two conductors", "design": {"substrate": "C P6_3/mmc", "film": "Co2Si", "fit": 1}, "method": "One abrupt interface between two stoichiometric slabs in vacuum, at 0 K, with the film strained to the substrate. Indices are on the axes of each space group's standard setting. Each crystal was relaxed beforehand in r²SCAN+rVV10 in VASP. The learned potential PET-MAD ranked its faces and endings, and with D3 chose the arrangement, and but for magnetic metals and some other magnets set the film's thinning and inner displacements and each slab's far face, which DFT holds as they are. r²SCAN+rVV10 in our DFT code (PAW, 480 eV, dipole correction) relaxed up to 6 Å on each side of the interface, and the same atoms of each slab alone, for up to three pairs of endings. The values are those of the pair with the highest work of separation less the cost of its two cuts, which is the potential's less what the bare slabs gain in DFT.", "check_against_measurements": {"summary": "The works were compared with published values for 30 pairs. The 6 pairs of solid elements, whose values rest on estimated surface energies, were 0.27 J/m² off (root mean square), but the 24 of a metal on a carbide, nitride or boride, mostly measured as liquid drops and then raised by 28% (the median by which the solid metals' calculated surface energies exceed their liquids' measured surface tensions), were 1.3 J/m² too high on average, and their differences hardly beat predicting none (1.15 against 1.26 J/m²). The work functions of 41 faces, nearly all of elements, were 0.31 eV off, and 0.11 eV too low on average. Works between other compounds, and the distance, are unchecked. About a fifth of the library was added after this comparison: most of its magnets, ordered alloys and semimetals, every crystal of over 24 atoms, and those with Pr, Nd or a noble gas.", "properties": {"work of separation": {"bar": "missed, with an error in a change of 1.18 J/m², against a bar of 0.45 and 1.44 for predicting no change", "least_change_taken_as_resolved": "1.45 J/m²"}, "contact potential": {"bar": "missed, with an error in a change of 0.41 eV, against a bar of 0.30 and 0.82 for predicting no change", "least_change_taken_as_resolved": "0.45 eV"}}}, "warnings": ["Co₂Si is taken to have no magnetic order, and so has no spin here, whether or not r²SCAN would give it a moment.", "Nothing tests how far the two crystals would react in time, or whether this interface could be grown. Other faces, endings or oxygen contents can give very different values."], "caution": "Some of these results are doubtful; see the notes after them.", "substrate": {"formula": "C", "space_group": "P6_3/mmc", "lattice_lengths_A": [2.456, 2.456, 6.64], "face": "(0001)", "cells_in_the_ending": 1, "outer_planes_before_relaxing": "C₂, C₂ at 3.3 Å", "bare_work_function_eV": 4.29}, "film": {"formula": "Co2Si", "space_group": "Pnma", "lattice_lengths_A": [4.798, 3.659, 6.982], "face": "(101)", "cells_in_the_ending": 1, "outer_planes_before_relaxing": "Co, Co₂Si at 0.5 Å, Co at 0.9 Å, Si at 1.2 Å", "on_the_relaxed_bare_face": "each element's outermost atom lies at a depth of 0.0 Å for Co and 0.1 Å for Si", "note": "The lattice lengths are the unstrained crystal's, and the bare levels the strained film's.", "bare_work_function_eV": 4.98}, "fit": "2 cells of Co₂Si(101) on 12 of C(0001), with [010] along [1-210], in 62.7 Å² and 168 atoms; the film is strained by +0.7% and +0.4% in the plane and −0.3% along its normal", "values": {"work_of_separation_J_per_m2": 0.64, "shortest_distance_across_A": 2.04, "contact_potential_eV": 0.69}, "standard_errors": {"contact_potential_eV": 0.19}, "definitions": {"work_of_separation_J_per_m2": "The energy to part the interface into two relaxed slabs, with the film still strained.", "shortest_distance_across_A": "The shortest distance between an atom of the substrate and one of the film.", "contact_potential_eV": "The film's work function less the substrate's, on the bare faces that join.", "standard_errors": "Rough allowances for tied endings, a field in a slab, charge in r²SCAN's bands or a semimetal's gap on the k-mesh. They aren't statistical, and leave out the method's own error."}, "search": ["the learned potential PET-MAD, with D3's dispersion, relaxed 48 placings of 3 pairs of endings, and has a work of separation of 0.54 J/m² for this one", "C ends, before relaxing and in one cell of its face, in C₂, C₂ at 3.3 Å", "Co₂Si ends, before relaxing and in one cell of its face, in Co, Co₂Si at 0.5 Å, Co at 0.9 Å, Si at 1.2 Å"], "other_endings": ["in the same DFT with Co₂Si ending in Si, Co at 0.3 Å, Co₂Si at 0.7 Å, Co at 1.2 Å, which ranks 0.18 J/m² behind: contact potential +0.61 eV and work of separation 0.39 J/m², with a bare work function of 4.90 eV for Co₂Si and Co–C nearest across (its joined cell's furthest atom, of C, moved 0.51 Å)", "in the same DFT with Co₂Si ending in Co₂Si, Co at 0.5 Å, Si at 0.8 Å, Si at 1.6 Å, which ranks 0.36 J/m² behind: contact potential +0.44 eV and work of separation 0.47 J/m², with a bare work function of 4.73 eV for Co₂Si and Co–C nearest across (its joined cell's furthest atom, of C, moved 0.45 Å)"], "bonding": "shortest distance across 2.04 Å (Co–C, the film's atom first); contacts within 1.17 times their covalent radii and 0.7 Å of both atoms' shortest: Co–C 17.5 per nm² at 2.04–2.35 Å", "structure": {"cell_A": [[-3.684, -6.381, 0.0], [7.368, -4.254, 0.0], [0.0, 0.0, 38.4]], "symbols": "C C C C C C C C C C C C C C C C C C C C C C C C C C C C C C C C C C C C C C C C C C C C C C C C C C C C C C C C C C C C C C C C C C C C C C C C C C C C C C C C C C C C C C C C C C C C C C C C Co Si Co Co Co Si Si Co Co Co Si Co Co Si Co Co Co Si Si Co Co Co Si Co Co Si Co Co Co Si Si Co Co Co Si Co Co Si Co Co Co Si Si Co Co Co Si Co Co Si Co Co Co Si Si Co Co Co Si Co Co Si Co Co Co Si Si Co Co Co Si Co", "substrate_atoms": 96, "positions_from_the_learned_potential_A": [[-1.25, -6.39, 7.66], [-1.25, -4.97, 7.66], [-1.23, -6.38, 11.16], [-0.01, -5.67, 11.16], [-1.17, -6.41, 14.65], [-1.17, -4.99, 14.64], [-1.12, -6.52, 18.27], [0.11, -5.8, 18.33], [4.89, -8.51, 7.66], [4.89, -7.09, 7.66], [4.91, -8.51, 11.16], [-1.23, -3.55, 11.16], [-2.4, -4.28, 14.63], [4.97, -7.12, 14.63], [-2.32, -4.4, 17.92], [-1.09, -3.69, 17.93], [2.44, -8.51, 7.66], [2.44, -7.09, 7.66], [2.45, -8.51, 11.16], [3.68, -7.8, 11.16], [2.51, -8.54, 14.65], [2.51, -7.12, 14.65], [2.6, -8.65, 18.13], [3.82, -7.94, 17.96], [1.21, -6.39, 7.66], [1.21, -4.97, 7.66], [1.22, -6.38, 11.16], [2.45, -5.67, 11.16], [1.29, -6.41, 14.66], [1.29, -4.99, 14.66], [1.36, -6.51, 18.32], [2.59, -5.82, 18.2], [-0.02, -4.26, 7.66], [-0.02, -2.84, 7.66], [-0.01, -4.26, 11.16], [1.22, -3.55, 11.16], [0.06, -4.28, 14.64], [0.06, -2.87, 14.64], [0.12, -4.39, 18.13], [1.34, -3.68, 18.33], [6.12, -6.39, 7.66], [6.12, -4.97, 7.66], [6.13, -6.38, 11.16], [-0.01, -1.42, 11.16], [-1.17, -2.16, 14.63], [6.2, -4.99, 14.63], [-1.09, -2.27, 17.92], [0.12, -1.55, 18.01], [3.66, -6.39, 7.66], [3.66, -4.97, 7.66], [3.68, -6.38, 11.16], [4.91, -5.67, 11.16], [3.74, -6.41, 14.64], [3.74, -4.99, 14.65], [3.82, -6.53, 17.99], [5.04, -5.82, 17.96], [2.44, -4.26, 7.66], [2.44, -2.84, 7.66], [2.45, -4.26, 11.16], [3.68, -3.55, 11.16], [2.52, -4.28, 14.66], [2.52, -2.87, 14.67], [2.58, -4.41, 18.33], [3.82, -3.71, 18.37], [1.21, -2.13, 7.66], [1.21, -0.71, 7.66], [1.22, -2.13, 11.16], [2.45, -1.42, 11.16], [1.29, -2.16, 14.65], [-2.4, -7.12, 14.64], [1.34, -2.26, 18.27], [2.58, -1.56, 18.33], [7.35, -4.26, 7.66], [3.66, -9.22, 7.66], [7.36, -4.26, 11.16], [-2.46, -5.67, 11.16], [-3.62, -6.41, 14.63], [3.74, -9.25, 14.63], [0.12, -0.14, 17.95], [-2.34, -5.81, 18.01], [4.89, -4.26, 7.66], [4.89, -2.84, 7.66], [4.91, -4.26, 11.16], [6.13, -3.55, 11.16], [4.97, -4.28, 14.65], [1.29, -9.25, 14.66], [5.05, -4.41, 18.13], [6.27, -3.69, 18.03], [3.66, -2.13, 7.66], [-0.02, -7.09, 7.66], [3.68, -2.13, 11.16], [1.22, -7.8, 11.16], [0.06, -8.54, 14.67], [0.06, -7.12, 14.67], [3.81, -2.27, 18.48], [1.38, -7.94, 18.36], [5.39, -7.42, 30.74], [1.06, -7.04, 30.54], [0.87, -4.8, 30.42], [-1.71, -5.44, 30.37], [3.13, -6.11, 30.2], [3.52, -8.46, 30.04], [-0.69, -3.9, 29.02], [-0.19, -6.32, 28.71], [4.63, -6.97, 28.48], [2.11, -7.65, 28.43], [1.88, -5.39, 28.29], [-2.23, -5.14, 27.9], [0.19, -4.41, 27.03], [3.45, -8.42, 26.72], [3.22, -6.16, 26.59], [0.72, -6.84, 26.53], [5.49, -7.47, 26.24], [-1.27, -5.69, 25.9], [1.65, -5.25, 25.15], [2.22, -7.7, 24.83], [-0.34, -4.1, 24.53], [4.49, -9.02, 24.52], [4.25, -6.75, 24.38], [0.2, -6.54, 23.97], [2.58, -5.79, 23.1], [-1.51, -5.54, 22.85], [-1.77, -3.28, 22.72], [3.08, -8.19, 22.63], [0.58, -4.63, 22.3], [1.06, -7.02, 21.88], [4.04, -6.63, 21.25], [4.59, -9.05, 20.99], [2.1, -5.5, 20.46], [-0.58, -6.12, 20.45], [-0.75, -3.87, 20.71], [2.51, -7.99, 20.16], [7.23, -4.23, 30.74], [2.9, -3.85, 30.54], [2.71, -1.61, 30.42], [0.13, -2.25, 30.37], [4.97, -2.92, 30.2], [5.36, -5.27, 30.04], [1.15, -0.71, 29.02], [1.65, -3.13, 28.71], [6.47, -3.78, 28.48], [3.96, -4.46, 28.43], [3.72, -2.19, 28.29], [-0.39, -1.95, 27.9], [2.03, -1.22, 27.03], [5.29, -5.23, 26.72], [5.06, -2.97, 26.59], [2.56, -3.65, 26.53], [7.34, -4.28, 26.24], [0.57, -2.5, 25.9], [3.5, -2.06, 25.14], [4.06, -4.52, 24.83], [1.5, -0.91, 24.55], [6.33, -5.83, 24.52], [6.08, -3.56, 24.39], [2.04, -3.35, 23.97], [4.41, -2.59, 23.1], [0.32, -2.37, 22.85], [0.07, -0.09, 22.75], [4.91, -5.02, 22.63], [2.39, -1.42, 22.34], [2.89, -3.85, 21.88], [5.93, -3.47, 21.31], [6.41, -5.9, 20.99], [3.82, -2.25, 20.55], [1.28, -2.89, 20.45], [1.05, -0.65, 20.77], [4.45, -4.63, 20.16]], "relaxed_positions_A": [[-1.25, -6.39, 7.66], [-1.25, -4.97, 7.66], [-1.23, -6.38, 11.16], [-0.01, -5.67, 11.16], [-1.1, -6.47, 14.55], [-1.1, -5.06, 14.52], [-1.11, -6.49, 18.06], [0.11, -5.77, 18.16], [4.89, -8.51, 7.66], [4.89, -7.09, 7.66], [4.91, -8.51, 11.16], [-1.23, -3.55, 11.16], [-2.33, -4.35, 14.51], [5.05, -7.19, 14.51], [-2.32, -4.39, 17.67], [-1.08, -3.67, 17.68], [2.44, -8.51, 7.66], [2.44, -7.09, 7.66], [2.45, -8.51, 11.16], [3.68, -7.8, 11.16], [2.59, -8.6, 14.54], [2.59, -7.18, 14.55], [2.61, -8.63, 17.95], [3.83, -7.91, 17.76], [1.21, -6.39, 7.66], [1.21, -4.97, 7.66], [1.22, -6.38, 11.16], [2.45, -5.67, 11.16], [1.36, -6.48, 14.57], [1.36, -5.06, 14.56], [1.37, -6.49, 18.19], [2.6, -5.8, 18.05], [-0.02, -4.26, 7.66], [-0.02, -2.84, 7.66], [-0.01, -4.26, 11.16], [1.22, -3.55, 11.16], [0.13, -4.35, 14.54], [0.13, -2.93, 14.52], [0.12, -4.37, 17.91], [1.33, -3.66, 18.16], [6.12, -6.39, 7.66], [6.12, -4.97, 7.66], [6.13, -6.38, 11.16], [-0.01, -1.42, 11.16], [-1.09, -2.23, 14.51], [6.27, -5.06, 14.52], [-1.08, -2.25, 17.67], [0.13, -1.54, 17.76], [3.66, -6.39, 7.66], [3.66, -4.97, 7.66], [3.68, -6.38, 11.16], [4.91, -5.67, 11.16], [3.82, -6.48, 14.53], [3.82, -5.06, 14.55], [3.83, -6.51, 17.79], [5.05, -5.81, 17.76], [2.44, -4.26, 7.66], [2.44, -2.84, 7.66], [2.45, -4.26, 11.16], [3.68, -3.55, 11.16], [2.59, -4.35, 14.57], [2.59, -2.93, 14.57], [2.58, -4.39, 18.19], [3.83, -3.69, 18.2], [1.21, -2.13, 7.66], [1.21, -0.71, 7.66], [1.22, -2.13, 11.16], [2.45, -1.42, 11.16], [1.36, -2.23, 14.55], [-2.33, -7.19, 14.53], [1.34, -2.24, 18.07], [2.58, -1.54, 18.17], [7.35, -4.26, 7.66], [3.66, -9.22, 7.66], [7.36, -4.26, 11.16], [-2.46, -5.67, 11.16], [-3.55, -6.48, 14.52], [3.81, -9.31, 14.52], [0.13, -0.12, 17.71], [-2.33, -5.79, 17.76], [4.89, -4.26, 7.66], [4.89, -2.84, 7.66], [4.91, -4.26, 11.16], [6.13, -3.55, 11.16], [5.05, -4.35, 14.54], [1.36, -9.31, 14.56], [5.06, -4.39, 17.96], [6.28, -3.67, 17.8], [3.66, -2.13, 7.66], [-0.02, -7.09, 7.66], [3.68, -2.13, 11.16], [1.22, -7.8, 11.16], [0.13, -8.6, 14.58], [0.12, -7.18, 14.57], [3.81, -2.25, 18.29], [1.38, -7.92, 18.19], [5.32, -7.37, 30.58], [0.99, -6.99, 30.39], [0.79, -4.75, 30.27], [-1.78, -5.39, 30.21], [3.06, -6.06, 30.04], [3.45, -8.41, 29.88], [-0.77, -3.85, 28.87], [-0.26, -6.27, 28.55], [4.56, -6.92, 28.32], [2.04, -7.6, 28.27], [1.81, -5.33, 28.13], [-2.3, -5.09, 27.74], [0.12, -4.36, 26.87], [3.37, -8.36, 26.56], [3.15, -6.11, 26.43], [0.65, -6.79, 26.37], [5.42, -7.42, 26.09], [-1.35, -5.64, 25.75], [1.57, -5.19, 24.99], [2.13, -7.65, 24.68], [-0.42, -4.05, 24.36], [4.42, -8.97, 24.35], [4.17, -6.7, 24.23], [0.12, -6.48, 23.79], [2.5, -5.73, 22.96], [-1.6, -5.48, 22.65], [-1.88, -3.2, 22.55], [2.98, -8.12, 22.47], [0.52, -4.59, 22.13], [0.99, -6.98, 21.69], [3.92, -6.55, 21.08], [4.49, -8.96, 20.81], [2.01, -5.44, 20.22], [-0.66, -6.05, 20.31], [-0.84, -3.81, 20.53], [2.4, -7.91, 19.96], [7.16, -4.18, 30.58], [2.83, -3.8, 30.39], [2.64, -1.55, 30.27], [0.06, -2.2, 30.21], [4.9, -2.87, 30.04], [5.29, -5.22, 29.88], [1.08, -0.66, 28.87], [1.58, -3.08, 28.55], [6.4, -3.73, 28.32], [3.88, -4.41, 28.27], [3.65, -2.14, 28.13], [-0.46, -1.9, 27.74], [1.96, -1.17, 26.87], [5.22, -5.17, 26.56], [4.99, -2.92, 26.43], [2.49, -3.6, 26.37], [7.26, -4.23, 26.09], [0.5, -2.45, 25.75], [3.41, -2.0, 24.99], [3.98, -4.46, 24.68], [1.42, -0.86, 24.37], [6.26, -5.78, 24.35], [6.01, -3.5, 24.22], [1.96, -3.3, 23.79], [4.33, -2.53, 22.96], [0.24, -2.31, 22.65], [-0.03, -0.02, 22.56], [4.81, -4.95, 22.47], [2.31, -1.37, 22.14], [2.82, -3.8, 21.69], [5.81, -3.39, 21.11], [6.29, -5.84, 20.81], [3.74, -2.2, 20.36], [1.19, -2.84, 20.31], [0.94, -0.58, 20.56], [4.35, -4.56, 19.96]], "largest_force_eV_per_A": 0.229}, "notes_on_the_results": {"warnings": ["C has few states at its Fermi level, which its faces, strain or doping can therefore move, and it's calculated without spin–orbit coupling. On this k-mesh its slab shows a gap of 0.39 eV, within which that level is unsure, and the standard errors allow half of it.", "Co₂Si relaxed to a volume 6% under that of the measured structure from which it started."]}, "run_times": ["structure search with the learned potential PET-MAD and D3 (168 atoms): 1,058 s on 16 vCPUs (AMD EPYC).", "r²SCAN+rVV10 relaxation of a slab in our DFT code, 7 runs (72 to 168 atoms): 83 to 803 s each on 16 vCPUs (AMD EPYC, Intel Xeon).", "r²SCAN+rVV10 single point of a slab in our DFT code, 3 runs (168 atoms): 350 to 525 s each on 60 vCPUs (Intel Xeon).", "r²SCAN+rVV10 single point of a slab in our DFT code, 4 runs (72 to 96 atoms): 93 to 309 s each on 16 vCPUs (AMD EPYC)."]}